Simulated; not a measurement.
{"formula": "SrPtGe2", "space_group": "Cmcm", "property": "orbital make-up of the electronic states", "method": {"name": "r²SCAN, with Löwdin's projections of the states", "program": "our DFT code", "known_error": "In our tests on 61 crystals, our DFT code and VASP agreed within 0.05 eV on a centre and 1 point on a share nine times in ten, but another choice of orbitals often changes a share by 10 to 60% of itself, and typically moves a centre by 0.1 eV, or by 0.3 for an early metal's d and 0.7 for a metal's p."}, "notes": ["Our DFT code projects the states on free atoms' orbitals, made orthogonal by Löwdin's method, and our own script averages over energy, so counts and shares are approximate.", "A shell's centre is the mean energy of the middle 80% of its filled states, over all its element's atoms, and its marks are the means around their 10% and 90% points. Its count includes its share of the bonds, so a formally empty shell has one too.", "Energies are from the Fermi level, and states are counted down to −12 eV, or −17 for Ge 4s and Ge 4p. A shell may have gaps between its marks, so its centre is a mean and needn't be a level. Weight in a distant band can pull a mark far out, and the centre too.", "Densities of states are of both spins, and are converged to about 5%, except beside narrow peaks and in dips. Those at the Fermi level are averaged over about 0.1 eV, so beside a steep edge they take in its tail.", "The rest of the states lies in shells that aren't named, such as most elements' outer s, or in no orbital, as between the atoms. Most metals' empty p shells aren't projected on, so their neighbours' counts and shares take in part of that weight.", "The empty d shell of Sr is projected on for the shares, and not for the counts.", "The d shell of Sr is wide enough to take in part of the neighbours' states, so its weight at the Fermi level can be too high.", "These states are calculated without spin–orbit coupling, which would split Pt 5d."], "caution": "The crystal's structure or ground state is in some doubt; see the notes after the results.", "structure": {"cell": {"a": 4.542, "b": 17.693, "c": 4.325}, "sites": [["Sr", "4c", 0, 0.1074, 0.25], ["Pt", "4c", 0, 0.32, 0.25], ["Ge", "4c", 0, 0.4601, 0.25], ["Ge", "4c", 0, 0.7515, 0.25]], "relaxed_in": "r²SCAN", "starting_structure": "a calculated one from the Alexandria database"}, "values": {"filled_shells": {"Pt 5d": {"electrons_per_atom": 9.0, "centre_eV": -3.91, "lower_mark_eV": -5.7, "upper_mark_eV": -2.0}, "Ge 4s": {"electrons_per_atom": 1.5, "centre_eV": -8.74, "lower_mark_eV": -10.8, "upper_mark_eV": -2.7}, "Ge 4p": {"electrons_per_atom": 3.0, "centre_eV": -3.16, "lower_mark_eV": -6.9, "upper_mark_eV": -0.6}}, "states_at_the_fermi_level_per_eV_per_atom": 0.42, "mean_states_per_eV_per_atom_in_ranges_from_the_fermi_level": {"−1.5 to 0 eV": 0.45, "−0.3 to 0 eV": 0.45, "0 to 0.3 eV": 0.39, "0 to 1.5 eV": 0.33}, "shares_at_the_fermi_level_percent": {"Ge 4p": 46, "Sr 4d": 21, "Pt 5d": 19, "Ge 4s": 8, "the rest": 6}, "states_at_the_fermi_level_per_eV_per_atom_of_its_element": {"Sr 4d": 0.35, "Pt 5d": 0.32, "Ge 4s": 0.07, "Ge 4p": 0.39}}, "ground_state": {"method": "r²SCAN", "program": "our DFT code", "energy_above_hull_meV_per_atom": 0, "magnetic_order": "none"}, "notes_on_the_results": {"notes": ["Within 1.5 eV of the Fermi level the density of states, per eV and atom and averaged over about 0.1 eV, is highest (0.52) at the lower end of that range. Within 1.5 eV of the Fermi level it is lowest (0.21) at the upper end of that range.", "The remaining notes are on the crystal's structure and ground state.", "Learned potentials relaxed some other structures of this formula and put them higher, and DFT didn't calculate them, so one may still be lower."]}, "run_times": {"this_property": ["Our DFT code, r²SCAN single point with density of states, 2 runs (8 atoms, 8×8×8 k-mesh, 15×15×15 k-mesh for the density of states): 36 to 44 s each on 16 vCPUs (AMD EPYC).", "Of these, the runs added for the analysis of the shells (methods run: r²SCAN) used 9.6 vCPU-minutes.", "Of these, the runs added for the analysis of the Fermi level (methods run: r²SCAN) used 12 vCPU-minutes.", "A calculation may also rest on runs that weren't added for it."]}}